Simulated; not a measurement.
{"material": "Pb(111) on MgTiO₃(0001) (ilmenite structure)", "family": "metal films on oxides and halides", "design": {"metal": "Pb(111)", "substrate": "MgTiO3(0001)"}, "interface": "Pb(111) on MgTiO₃(0001) (ilmenite structure)", "metal_structure": "fcc", "model": "A clean film on a clean face, at 0 K. It is strained to a common cell with at least six of its atoms to a layer, and never to a smaller one or a multiple of that, even where the two lattices match, so it usually meets the face at many different sites. The work of adhesion is the work to part them, or twice the metal's surface energy if that is less. The contact angle follows from it by the Young–Dupré equation.", "method": "r²SCAN+rVV10 with PAW at 450 eV, in the DFT code. The learned potential PET-MAD searched for the face's reconstruction and the film's placing, and DFT relaxed the lowest that it found, with the ceramic's lower half held and the film's outer layers rigid. There is no dipole correction. Each material's crystal and surface energy, and an insulator's band edges, were calculated once beforehand, and aren't among this design's timed runs.", "check_against_measurements": {"summary": "The work of adhesion was compared with published wetting, mostly read at second hand (Harding 1970, Ogino 1973, Li 1992, Gladkikh 2015, and others). Nearly all is of liquid drops, whose works were divided by 0.78, the median ratio of the liquids' measured tensions to the calculated surface energies. On 46 pairs, changes were 0.73 J/m² off, against 0.84 for predicting none, but changes of substrate alone were no better than predicting none, and Fe, Co and Ni on silica came out about 1 J/m² too low. So the least change is supported only for a change of metal. A single contact angle, fitted to all pairs, does better, at 0.60. Pairs that reacted in the laboratory were left out, though some are allowed here, such as Ti on MgO. The angle was not scored, and the height and the barrier are unchecked. Three pairs that were found later, on Y₂O₃ and BaTiO₃, were missed by 0.4 to 0.6 J/m², and leave those figures nearly as they are. Only 16 of the listed crystals were compared, so the rest are unchecked, as are films of Sb, Bi and compounds.", "properties": {"work of adhesion": {"bar": "missed, with an error in a change of 0.73 J/m² where at most 0.45 was allowed, and 73% of signs right where 80% were needed", "least_change_taken_as_resolved": "0.8 J/m²"}}, "failed": {"a work of adhesion's change between two substrates": "an error in a change of 0.68 J/m², against a bar of 0.45 and 0.60 for predicting no change"}}, "known_limit": "The work to part is the strained film's, while the metal's surface energy is the unstrained one. The contact angle, the cap on the work of adhesion and any interface energy therefore mix the two, and may be biased where the strain changes the film's area by over 5%, as it does in this cell. The size of that bias wasn't calculated.", "warnings": ["There is no Hubbard U, and no spin unless the metal is a magnet, so electrons that pass to the oxide's cations are poorly described."], "work_of_adhesion_J_per_m2": 0.59, "work_to_part_J_per_m2": 0.59, "work_to_part_before_sides_relax_J_per_m2": 0.87, "work_to_part_by_PET_MAD_J_per_m2": 0.42, "given_back_as_sides_relax_J_per_m2": {"film": 0.13, "ceramic": 0.16}, "contact_angle_degrees": 75, "metal_surface_energy_J_per_m2": 0.47, "ceramic_surface_energy_mean_of_both_faces_J_per_m2": 1.4, "first_layer_above_highest_ceramic_atom_angstrom": 2.42, "first_layer_to_nearest_ceramic_atom": {"Pb–Mg": {"least_angstrom": 3.01, "mean_angstrom": 3.45, "film_atoms": 9, "film_atoms_near_the_least": 3, "near_means_within_angstrom": 0.35}, "Pb–O": {"least_angstrom": 2.57, "mean_angstrom": 3.25, "film_atoms": 9, "film_atoms_near_the_least": 3, "near_means_within_angstrom": 0.35}, "Pb–Ti": {"least_angstrom": 3.83, "mean_angstrom": 4.28, "film_atoms": 9, "film_atoms_near_the_least": 3, "near_means_within_angstrom": 0.35}}, "in_the_top_angstrom_of_a_cell_of_the_bare_face": "1 Mg and 3 O", "area_angstrom2": 88.1, "film_principal_strains": [-0.0402, -0.0402], "angle_as_laid_between_film_shortest_in_plane_bond_and_face_shortest_repeat_degrees": 0.0, "k_mesh": [3, 3, 1], "electron_barrier_with_HSE06_edges_eV": 1.43, "ceramic_HSE06_gap_on_its_mesh_eV": 5.34, "barrier_range_over_the_middle_atoms_eV": 0.29, "barrier_definition": "The bulk's HSE06 conduction edge, lined up on the electrostatic potential at the slab's middle atoms, less the slab's r²SCAN+rVV10 Fermi level. The range is the span of those atoms' line-ups. That span is between single sites of a thin, relaxed slab, and isn't the mean's error. In 173 test designs the innermost atoms alone moved the mean by at most about 0.25 eV.", "bulk_HSE06_and_r2SCAN_edges_seconds_on_16_CPUs": 20, "crystals": ["MgTiO₃ is indexed in R-3, with a = 5.043 Å, c = 13.833 Å, as DFT relaxed it. It started from the Crystallography Open Database's entry 9003758, which PET-MAD relaxed first."], "structure_relaxed_by_PET_MAD": {"cell_angstrom": [[10.087, 0.0, 0.0], [5.043, 8.735, 0.0], [0.0, 0.0, 30.517]], "elements": ["Mg", "Mg", "Mg", "Mg", "O", "O", "O", "O", "O", "O", "O", "O", "O", "O", "O", "O", "Ti", "Ti", "Ti", "Ti", "Ti", "Ti", "Ti", "Ti", "O", "O", "O", "O", "O", "O", "O", "O", "O", "O", "O", "O", "Mg", "Mg", "Mg", "Mg", "Mg", "Mg", "Mg", "Mg", "O", "O", "O", "O", "O", "O", "O", "O", "O", "O", "O", "O", "Ti", "Ti", "Ti", "Ti", "Ti", "Ti", "Ti", "Ti", "O", "O", "O", "O", "O", "O", "O", "O", "O", "O", "O", "O", "Mg", "Mg", "Mg", "Mg", "Pb", "Pb", "Pb", "Pb", "Pb", "Pb", "Pb", "Pb", "Pb", "Pb", "Pb", "Pb", "Pb", "Pb", "Pb", "Pb", "Pb", "Pb", "Pb", "Pb", "Pb", "Pb", "Pb", "Pb", "Pb", "Pb", "Pb", "Pb", "Pb", "Pb", "Pb", "Pb", "Pb", "Pb", "Pb", "Pb"], "positions_angstrom": [[2.519, 1.453, 5.5], [5.041, 5.821, 5.5], [7.562, 1.453, 5.5], [10.084, 5.821, 5.5], [3.491, 3.042, 5.79], [6.013, 7.41, 5.79], [8.534, 3.042, 5.79], [11.056, 7.41, 5.79], [5.7, 1.501, 5.789], [8.222, 5.868, 5.789], [10.744, 1.501, 5.789], [13.265, 5.868, 5.789], [5.932, 4.185, 5.789], [8.453, 8.552, 5.789], [10.975, 4.185, 5.789], [13.497, 8.552, 5.789], [15.128, 8.733, 6.62], [12.606, 4.366, 6.62], [10.085, 8.733, 6.62], [7.563, 4.366, 6.62], [5.042, 2.91, 7.114], [7.563, 7.278, 7.114], [10.085, 2.91, 7.114], [12.607, 7.278, 7.114], [4.088, 4.294, 7.987], [6.609, 8.661, 7.987], [9.131, 4.294, 7.987], [11.653, 8.661, 7.987], [4.322, 1.392, 7.987], [6.844, 5.76, 7.987], [9.365, 1.392, 7.987], [11.887, 5.76, 7.987], [6.716, 3.046, 7.987], [9.238, 7.413, 7.987], [11.76, 3.046, 7.987], [14.281, 7.413, 7.987], [2.522, 1.456, 8.915], [5.043, 5.824, 8.915], [7.565, 1.456, 8.915], [10.086, 5.824, 8.915], [-0.008, 0.007, 9.478], [2.518, 4.356, 9.478], [5.042, -0.001, 9.332], [7.576, 4.371, 9.478], [0.986, 1.536, 10.438], [3.482, 5.912, 10.415], [5.921, 1.422, 10.535], [8.537, 5.909, 10.429], [3.372, 0.044, 10.537], [5.748, 4.421, 10.42], [8.263, 0.065, 10.425], [10.784, 4.446, 10.441], [3.373, 2.753, 10.43], [5.905, 7.129, 10.418], [8.404, 2.742, 10.441], [10.884, 7.254, 10.531], [5.024, 2.95, 11.305], [7.54, 7.241, 11.307], [10.086, 2.906, 11.318], [12.652, 7.274, 11.296], [2.485, 1.474, 11.827], [5.044, 5.822, 11.802], [7.603, 1.47, 11.826], [10.084, 5.772, 11.825], [6.611, 2.802, 12.64], [9.137, 7.157, 12.67], [11.652, 2.827, 12.636], [14.181, 7.183, 12.611], [4.339, 4.319, 12.609], [6.864, 8.684, 12.631], [9.366, 4.305, 12.634], [11.924, 8.686, 12.666], [4.158, 1.61, 12.674], [6.696, 5.962, 12.613], [9.235, 1.584, 12.634], [11.739, 5.962, 12.642], [15.143, 8.72, 13.302], [12.616, 4.367, 13.297], [10.084, 8.733, 11.96], [7.546, 4.357, 13.292], [11.92, 7.688, 14.968], [10.145, 4.853, 16.151], [13.405, 10.511, 16.129], [8.415, 7.565, 15.041], [6.781, 4.701, 16.318], [10.026, 10.671, 15.012], [15.167, 7.617, 16.284], [13.466, 4.7, 16.312], [16.89, 10.475, 16.126], [13.413, 8.548, 18.932], [11.766, 5.702, 19.026], [15.168, 11.456, 19.095], [10.145, 8.538, 17.911], [8.486, 5.709, 18.987], [11.767, 11.392, 18.979], [16.943, 8.562, 18.95], [15.175, 5.645, 19.19], [18.572, 11.4, 18.964], [15.204, 9.473, 22.157], [13.523, 6.561, 22.157], [11.842, 3.649, 22.157], [11.842, 9.473, 22.157], [10.161, 6.561, 22.157], [8.48, 3.649, 22.157], [8.48, 9.473, 22.157], [6.798, 6.561, 22.157], [5.117, 3.649, 22.157], [11.842, 7.532, 25.017], [10.161, 4.62, 25.017], [13.523, 10.443, 25.017], [8.48, 7.532, 25.017], [6.798, 4.62, 25.017], [10.161, 10.443, 25.017], [15.204, 7.532, 25.017], [13.523, 4.62, 25.017], [16.885, 10.443, 25.017]]}, "structure_relaxed_by_DFT": {"cell_angstrom": [[10.087, 0.0, 0.0], [5.043, 8.735, 0.0], [0.0, 0.0, 30.517]], "elements": ["Mg", "Mg", "Mg", "Mg", "O", "O", "O", "O", "O", "O", "O", "O", "O", "O", "O", "O", "Ti", "Ti", "Ti", "Ti", "Ti", "Ti", "Ti", "Ti", "O", "O", "O", "O", "O", "O", "O", "O", "O", "O", "O", "O", "Mg", "Mg", "Mg", "Mg", "Mg", "Mg", "Mg", "Mg", "O", "O", "O", "O", "O", "O", "O", "O", "O", "O", "O", "O", "Ti", "Ti", "Ti", "Ti", "Ti", "Ti", "Ti", "Ti", "O", "O", "O", "O", "O", "O", "O", "O", "O", "O", "O", "O", "Mg", "Mg", "Mg", "Mg", "Pb", "Pb", "Pb", "Pb", "Pb", "Pb", "Pb", "Pb", "Pb", "Pb", "Pb", "Pb", "Pb", "Pb", "Pb", "Pb", "Pb", "Pb", "Pb", "Pb", "Pb", "Pb", "Pb", "Pb", "Pb", "Pb", "Pb", "Pb", "Pb", "Pb", "Pb", "Pb", "Pb", "Pb", "Pb", "Pb"], "positions_angstrom": [[2.519, 1.453, 5.5], [5.041, 5.821, 5.5], [7.562, 1.453, 5.5], [10.084, 5.821, 5.5], [3.491, 3.042, 5.79], [6.013, 7.41, 5.79], [8.534, 3.042, 5.79], [11.056, 7.41, 5.79], [5.7, 1.501, 5.789], [8.222, 5.868, 5.789], [10.744, 1.501, 5.789], [13.265, 5.868, 5.789], [5.932, 4.185, 5.789], [8.453, 8.552, 5.789], [10.975, 4.185, 5.789], [13.497, 8.552, 5.789], [15.128, 8.733, 6.62], [12.606, 4.366, 6.62], [10.085, 8.733, 6.62], [7.563, 4.366, 6.62], [5.042, 2.91, 7.114], [7.563, 7.278, 7.114], [10.085, 2.91, 7.114], [12.607, 7.278, 7.114], [4.088, 4.294, 7.987], [6.609, 8.661, 7.987], [9.131, 4.294, 7.987], [11.653, 8.661, 7.987], [4.322, 1.392, 7.987], [6.844, 5.76, 7.987], [9.365, 1.392, 7.987], [11.887, 5.76, 7.987], [6.716, 3.046, 7.987], [9.238, 7.413, 7.987], [11.76, 3.046, 7.987], [14.281, 7.413, 7.987], [2.522, 1.456, 8.915], [5.043, 5.824, 8.915], [7.565, 1.456, 8.915], [10.086, 5.824, 8.915], [-0.006, 0.004, 9.499], [2.52, 4.355, 9.5], [5.043, -0.002, 9.342], [7.573, 4.368, 9.5], [0.986, 1.539, 10.405], [3.482, 5.917, 10.39], [5.927, 1.425, 10.509], [8.535, 5.913, 10.402], [3.364, 0.045, 10.51], [5.739, 4.417, 10.392], [8.26, 0.06, 10.398], [10.78, 4.445, 10.408], [3.379, 2.749, 10.402], [5.909, 7.122, 10.389], [8.407, 2.739, 10.408], [10.882, 7.25, 10.508], [5.019, 2.948, 11.308], [7.538, 7.234, 11.305], [10.087, 2.903, 11.303], [12.657, 7.278, 11.301], [2.49, 1.466, 11.805], [5.042, 5.818, 11.779], [7.596, 1.469, 11.804], [10.088, 5.777, 11.8], [6.614, 2.81, 12.602], [9.128, 7.15, 12.641], [11.65, 2.822, 12.603], [14.186, 7.184, 12.582], [4.334, 4.321, 12.584], [6.857, 8.68, 12.596], [9.375, 4.302, 12.604], [11.933, 8.684, 12.638], [4.158, 1.614, 12.64], [6.696, 5.954, 12.584], [9.234, 1.59, 12.601], [11.742, 5.96, 12.603], [15.138, 8.732, 13.288], [12.602, 4.364, 13.276], [10.086, 8.728, 11.966], [7.56, 4.353, 13.274], [11.904, 7.643, 15.042], [10.131, 4.765, 15.919], [13.433, 10.532, 15.928], [8.393, 7.563, 15.069], [6.743, 4.726, 16.148], [10.06, 10.654, 15.086], [15.156, 7.588, 16.1], [13.505, 4.719, 16.127], [16.868, 10.5, 15.921], [13.41, 8.575, 18.726], [11.765, 5.712, 18.763], [15.178, 11.485, 18.72], [10.14, 8.583, 17.878], [8.505, 5.744, 18.747], [11.795, 11.414, 18.785], [16.926, 8.596, 18.753], [15.182, 5.668, 18.88], [18.586, 11.41, 18.736], [15.184, 9.519, 21.773], [13.502, 6.608, 21.773], [11.821, 3.696, 21.773], [11.821, 9.519, 21.773], [10.14, 6.608, 21.773], [8.459, 3.696, 21.773], [8.459, 9.519, 21.773], [6.778, 6.608, 21.773], [5.097, 3.696, 21.773], [11.821, 7.578, 24.634], [10.14, 4.666, 24.634], [13.502, 10.49, 24.634], [8.459, 7.578, 24.634], [6.778, 4.666, 24.634], [10.14, 10.49, 24.634], [15.184, 7.578, 24.634], [13.502, 4.666, 24.634], [16.865, 10.49, 24.634]]}, "notes_on_the_results": {"warnings": ["The ceramic's top, from which the height is taken, is at its highest Mg, and 0.39 Å above the bare face's. Of the atoms in its outer 1 Å, 3 of 4 Mg have risen by 0.38 to 0.39 Å and 1 of 4 Mg has sunk by 0.93 Å. The rest have kept their heights within 0.1 Å.", "In every placing that PET-MAD tried, some atom left its layer, so this interface is not abrupt."]}, "run_times": ["search of a film's placings with PET-MAD (116 atoms): 198 s on 16 vCPUs (AMD EPYC).", "r²SCAN+rVV10 relaxation of a slab, 5 runs (36 to 116 atoms): 109 to 852 s each on 16 vCPUs (AMD EPYC).", "r²SCAN+rVV10 levels of a slab (116 atoms): 113 s on 16 vCPUs (AMD EPYC)."]}